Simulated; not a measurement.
{"property": "core-level binding energies and their shifts (XPS)", "surface": "bare TiN(100)", "species": "What this step leaves on the surface.", "step": "Dissociative adsorption, on bare TiN(100): SiH₄ dissociates at its bond to H", "equation": "SiH₄ → SiH₃* + H*", "notation": "A star marks what is bound to the surface.", "molecules": ["SiH₄, silane"], "series": ["Core levels after a step on several surfaces: SiH₄ dissociates at its bond to H, changing the surface", "Core levels after a step on bare TiN(100): SiL₄ dissociates at its bond to L, changing the ligand L"], "slab": "The slab was cut from the bulk crystal, with 4 atomic layers. The lowest 2 are held at the bulk's places. Here its cell has 52 Ti, 52 N, Si and 4 H in all, on 1.16 nm², which makes 0.86 of the added species per nm².", "definition": "A binding energy is the energy that takes one electron out of that atom's core shell, with the other electrons relaxed and the nuclei held, as in the main line of an X-ray photoelectron spectrum (XPS). It counts from the Fermi level. For a shift from a gas, the clean face's work function is added. A shift is this line less the other, so that a positive one is a higher binding energy. Its initial-state part is the change in the depth of the shell's Kohn–Sham level without a hole, and its final-state part is the rest, which is negative where the hole is better screened. Satellites, multiplets and vibrations are left out.", "method": "Plane-wave PAW DFT in VASP 6.6.1, in r²SCAN, RPBE and PBEsol, all on that one structure, with a cutoff of 450 eV, real-space projectors, Gaussian smearing of 0.15 eV, a Γ-centred 3×3 mesh, and the Coulomb kernel cut off across the vacuum. The PAW files are Ti_sv, N_GW, Si_GW and H. Each energy is the difference of two self-consistent total energies, with and without the hole (ΔSCF). The hole is spherical and has no spin, and the rest of the core is frozen. The runs have no spin. The electron goes to the Fermi level. Our own classical correction, for a charge and its mirror image with the calculated dipole, takes out the repulsion of the hole's periodic images. Charges are Bader's, from critic2, and count the hole's own. They're only a rough guide to a shift, since a hole makes its atom's basin swell, and the border between two atoms of one element moves easily. So a species' gain of Bader electrons overstates what the hole draws from the slab, most of all where its atom is bonded to the surface. A bond here is a distance within about 0.4 Å of the sum of two covalent radii. For H that is 0.3 Å, so a line's fragment may be named without an H that bridges to the surface.", "scale": "The calculation gives only differences, so each functional is made to match one measured line of each element, which no shift depends on: Si 2p3/2 at 107.1 eV in SiH4 gas (our estimate from the 107.3 eV that Ozaki et al., 2016 give for Si 2p, which we take for the doublet's centre); Ti 2p3/2 at 453.8 eV from the Fermi level in titanium (as given by the X-Ray Data Booklet); N 1s at 405.52 eV in NH3 gas (as given by Jana and Herbert, 2023).", "known_errors": "Our lab check was on faces of metals, clean and with atoms or small molecules. r²SCAN missed 19 measured shifts of the substrate's own top atoms by 0.07 eV on average, or 20% of their mean size (RPBE by 0.06 eV and PBEsol by 0.06 eV), and by 0.1 at most, and had the right sign in 15 of the 15 of 0.2 eV or more. It missed 34 binding energies by 0.20 eV on average, or 0.05% (RPBE by 0.26 eV and PBEsol by 0.27 eV), and by 0.7 at most. In a change of those from one species or surface to another it missed by 0.29 eV, or 23% of the changes' mean size. That met our own marks. It had no case like this one, with such a species on this sort of substrate, so these values' errors may be larger. The scale of Ti is set in a metallic crystal, and carries over to other materials less well. On such scales r²SCAN's binding energies of gases were off from measurements by -0.1 to +0.1 eV for Sn, -1.2 to -0.3 eV for Ti, -1.1 to -0.3 eV for Cr, +0.3 to +0.4 eV for Fe and +0.2 to +0.9 eV for Co (at most 0.3%), and no other element was tested. A distance between such a line and another element's has that error too, and shifts between like compounds should be surer. On the molecules by which we chose the PAW files, r²SCAN's shifts differed on average from those of all-electron PySCF, whose whole core relaxes, by 0.18 eV for Si (7%; 6 molecules; 0.11 eV in the final-state part alone), 0.09 eV for Ti (3%; 3 molecules; 0.10 eV in the final-state part alone) and 0.04 eV for N (1%; 8 molecules; 0.02 eV in the final-state part alone). In tests on Al, Cu or Ru, a line moved by 0.02 eV on average and 0.07 at most with the holes twice as far apart, at the same coverage (6 holes, in PBEsol); by 0.01 eV on average and 0.02 at most with a finer k-mesh (6 holes, in PBEsol); by 0.04 eV on average and 0.14 at most with a cutoff of 600 eV and exact projectors (6 holes, in r²SCAN). At the top of a tall species the holes' distance moved one by 0.11 eV. No thicker slab of a metal was tested. No shift of a surface species from a free molecule was checked against measurements, and such a one also has the error of the face's vacuum level. The lines are for this coverage, and include the field of the species in the other cells. In three PBEsol tests outside metals, a quarter of the coverage moved a line by 0.14 to 0.37 eV, or 14 to 27% of the species' change to the vacuum level. A line also depends on its structure: bonds 0.02 Å shorter moved one molecule's Hf 4f by 0.22 eV.", "doubts_on_the_structure": ["The program warned of the electronic state or energy of the path's end (density in vacuum)."], "substrate": {"about": "Its own lines are of a hole in a supercell of 128 atoms of the bulk crystal, at the slab's calculated lattice. The scales' crystals have lattices of their own, so even a pure metal's line can differ a little from the one that sets its scale.", "binding_energy_eV": {"Ti 2p3/2": {"r²SCAN": 454.73, "RPBE": 454.75, "PBEsol": 454.76}, "N 1s": {"r²SCAN": 397.22, "RPBE": 397.22, "PBEsol": 397.43}}, "clean_face's_work_function_eV": {"r²SCAN": 2.71, "RPBE": 2.63, "PBEsol": 2.91}, "work_function_with_the_species_in_r²SCAN_eV": 3.89}, "lines": [{"line": "Si 2p3/2", "atom": "Si1", "which_is": "Si in SiH3, bonded to 3 H, and to 2 Ti of the surface", "atoms_like_it_with_itself": 1, "bond_lengths_ang": {"H": [1.5, 1.5, 1.57], "surface Ti": [2.63, 3.02]}, "height_over_the_clean_face's_outermost_heavy_atom_ang": 2.4, "binding_energy_eV": {"r²SCAN": 99.69, "RPBE": 99.7, "PBEsol": 99.68}, "shifts": [{"from": "free SiH4's Si bonded to 4 H", "eV": {"r²SCAN": -4.7, "RPBE": -4.78, "PBEsol": -4.51}, "initial-state_part_in_r²SCAN_eV": -1.57, "final-state_part_in_r²SCAN_eV": -3.13}], "in_r²SCAN": {"bader_charge_without_and_with_the_hole_e": [1.5, 0.92], "species'_gain_of_bader_electrons_with_the_hole": 0.61, "correction_for_the_hole's_images_already_included_eV": -0.05}}, {"line": "Ti 2p3/2", "atom": "Ti2", "which_is": "surface Ti bonded to H and 5 N, and to Si of the species", "atoms_like_it_with_itself": 1, "bond_lengths_ang": {"H": [2.04], "N": [2.07, 2.13, 2.13, 2.13, 2.13], "species Si": [3.02]}, "height_over_the_clean_face's_outermost_heavy_atom_ang": -0.1, "binding_energy_eV": {"r²SCAN": 454.88, "RPBE": 454.87, "PBEsol": 454.87}, "shifts": [{"from": "the substrate's own line", "eV": {"r²SCAN": 0.15, "RPBE": 0.12, "PBEsol": 0.11}, "initial-state_part_in_r²SCAN_eV": 0.24, "final-state_part_in_r²SCAN_eV": -0.09}], "in_r²SCAN": {"bader_charge_without_and_with_the_hole_e": [1.84, 1.46], "correction_for_the_hole's_images_already_included_eV": 0.0}}, {"line": "Ti 2p3/2", "atom": "Ti3", "which_is": "surface Ti bonded to H and 5 N", "atoms_like_it_with_itself": 1, "bond_lengths_ang": {"H": [1.75], "N": [2.12, 2.12, 2.13, 2.13, 2.24]}, "height_over_the_clean_face's_outermost_heavy_atom_ang": 0.1, "binding_energy_eV": {"r²SCAN": 455.01, "RPBE": 454.94, "PBEsol": 454.88}, "shifts": [{"from": "the substrate's own line", "eV": {"r²SCAN": 0.28, "RPBE": 0.18, "PBEsol": 0.12}, "initial-state_part_in_r²SCAN_eV": 0.19, "final-state_part_in_r²SCAN_eV": 0.09}], "in_r²SCAN": {"bader_charge_without_and_with_the_hole_e": [1.89, 1.5], "correction_for_the_hole's_images_already_included_eV": 0.0}}, {"line": "Ti 2p3/2", "atom": "Ti4", "which_is": "surface Ti bonded to 5 N, and to Si of the species", "atoms_like_it_with_itself": 1, "bond_lengths_ang": {"N": [2.11, 2.11, 2.14, 2.15, 2.15], "species Si": [2.63]}, "height_over_the_clean_face's_outermost_heavy_atom_ang": 0.0, "binding_energy_eV": {"r²SCAN": 454.88, "RPBE": 454.83, "PBEsol": 454.8}, "shifts": [{"from": "the substrate's own line", "eV": {"r²SCAN": 0.15, "RPBE": 0.08, "PBEsol": 0.05}, "initial-state_part_in_r²SCAN_eV": 0.12, "final-state_part_in_r²SCAN_eV": 0.03}], "in_r²SCAN": {"bader_charge_without_and_with_the_hole_e": [1.8, 1.41], "correction_for_the_hole's_images_already_included_eV": 0.0}}], "agreement_of_the_functionals": {"shifts_whose_sign_they_agree_on": 3, "shifts_whose_sign_they_disagree_on": 0, "other_shifts_within_0.1_eV_of_zero_in_one_or_more": 1, "their_mean_span": "0.14 eV, or 11% of the shifts' mean size"}, "clean_face's_top_atoms'_binding_energies_in_r²SCAN_eV": ["Ti bonded to 5 N, 0.2 Å deep: 454.80", "Ti bonded to 6 N, 2.2 Å deep: 454.55"], "structure": {"about": "In Å, with z along the outward normal. The atoms with lines are numbered, and the rest of the species and the slab's nearest atoms follow.", "cell_ang": [[10.77, 0.0, 0.0], [0.0, 10.77, 0.0], [0.0, 0.0, 20.0]], "atoms": ["Si1 0.00 0.00 0.00", "Ti2 -1.49 0.99 -2.43", "Ti3 3.46 -2.31 -2.27", "Ti4 0.98 -0.66 -2.35", "H -0.71 -0.96 0.91", "H -1.26 0.84 -0.41", "H 0.61 1.03 0.91", "H 3.54 -2.37 -0.52", "N -1.50 1.00 -4.50", "N 1.39 -2.73 -2.37", "N 3.05 -0.23 -2.37", "N -1.12 -1.10 -2.43", "N 0.58 1.45 -2.43", "N 3.88 -4.40 -2.39", "N 5.55 -1.90 -2.39", "N -3.58 0.58 -2.36", "N -1.92 3.08 -2.36", "N 0.98 -0.66 -4.49", "N 3.46 -2.31 -4.51", "Ti 0.56 1.39 -4.51", "Ti -3.56 0.59 -4.51", "Ti -1.92 3.06 -4.51", "Ti -1.07 -1.06 -4.51", "Ti -3.17 -1.49 -2.51", "Ti 1.81 -4.79 -2.50", "Ti 5.95 -3.97 -2.50", "Ti 5.12 0.17 -2.50", "Ti -0.68 -3.15 -2.51", "Ti 0.15 3.50 -2.51", "Ti 2.64 1.84 -2.51", "Ti -3.99 2.65 -2.50"]}, "run_times": ["the ground state of a slab in VASP, in PBEsol and then RPBE and then r²SCAN (109 atoms): 2,578 s on 16 vCPUs (AMD EPYC).", "a core hole of a slab in VASP, in PBEsol and then RPBE and then r²SCAN, 4 runs (109 atoms): 2,390 to 5,477 s each on 16 vCPUs (AMD EPYC, Intel Xeon)."]}